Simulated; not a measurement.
{"step": "Ir(EtCp)(cod)* + O* → Ir(EtCp)* + cyclo[CH(O)CH2CH2CHCHCH2CH2CH]*", "abbreviations": {"EtCp": "ethylcyclopentadienyl, C7H9", "cod": "1,5-cyclooctadiene, C8H12"}, "face": "Ir(100)", "about": "Part of a network of reactions for the thermal atomic layer deposition of Ir on itself. The slab was cut from the crystal at rev-vdW-DF2's lattice (a = 3.859 Å), and is 7.7 Å thick, with its lowest 60% of atoms held. In rev-vdW-DF2 its surface energy is 22% above that of the lowest face that was tried, (111). In rev-vdW-DF2's tests of this slab with Cl, CO and an adatom, a finer k-mesh than the energies' moved an energy of adsorption by up to 0.009 eV (0.5%), a wider cell (where the site was the same) by 0.02 eV (0.9%), and more held layers by 0.06 eV (3.3%), where the percentages are of those energies' mean size. This face is as it was cut. A real clean Ir(100) takes on a denser, nearly hexagonal top layer, which many adsorbates undo, and which wasn't calculated.", "method": "Plane-wave PAW DFT in our DFT code. rev-vdW-DF2 made the structures and vibrations, from starts that learned potentials proposed, and r²SCAN+rVV10, optB88-vdW and RPBE are single points on those structures. optB88-vdW is close kin to rev-vdW-DF2, so their agreement shows little, and RPBE has no dispersion, so it binds large fragments too weakly. A star marks what is adsorbed. Each fragment is alone in its cell on a clean face, where a film that grows is crowded and rough. Energies are electronic, with no zero-point energy unless they say so. The slab is Ir125, with its lowest 75 atoms held, in a cell of 1.86 nm² by 27.5 Å, with a dipole correction. Its k-mesh is 2×2 shifted for structures and 3×3 shifted for energies, which are extrapolated from a Gaussian smearing of 0.2 eV. Each energy had a search for lower electronic states. rev-vdW-DF2's also tested for a magnet, and the other methods have spin only where it found one. Wavenumbers are with the slab held still, so by the reduced mass the stretch of a bond to one of its atoms is too low, by up to about half where that atom is much the lighter. Reactants and products are each at their lowest found, and apart, from runs that aren't among those timed here. For a metal complex that any cycle doses, a whole silane, H2, O2, O3 and N2O, that is only among the forms in which it lands from the gas. Atoms count as bonded within 1.22 times the sum of their covalent radii plus 0.1 Å, and hollows of different stacking aren't told apart.", "search": "The learned potential PET-MAD began 64 scans, and refined the lowest. Another learned potential climbed from 32 copies of the lowest tops. DFT tried 1 of the lowest paths, and a lower one may exist. Moves between sites and conformers are taken to be faster than the step. One calculator jumped between all these structures, which is the likely cause of any warning on its trajectory's energy.", "known_errors": ["Against 15 barriers of small molecules on Ru, Rh, Ir and NiAl, derived from measurements (three are those of functionals that match molecular beams, one of them RPBE), the mean absolute error was 0.41 eV (46% of the mean size) in rev-vdW-DF2, 0.50 (55%) in r²SCAN+rVV10, 0.35 (39%) in optB88-vdW and 0.16 (18%) in RPBE. On average rev-vdW-DF2 put the 7 from the gas 0.56 eV (77%) too low, the 5 splittings on the surface 0.29 eV (31%) too low and the 3 recombinations 0.28 eV (22%) too high. In rev-vdW-DF2, 29 differences between them of over 0.2 eV (0.87 on average) were 58% off, and 86% had the right sign. So rev-vdW-DF2 missed our pass mark (0.2 eV and 25%, with differences under 50% off and 85% right in sign). RPBE met it. Trends between faces are barely tested. No measured case had a halogen, a precursor or a large ligand, or was on Mo or a silicide.", "In all 26 whole reactions that were checked against tabulated enthalpies (of metal halides, carbonyls and RuO₄), all four methods put the way from the gaseous precursor to the film too far uphill, by a mean 1.6 to 1.9 eV a molecule (47% to 57% of the mean size). Their spread doesn't show this error, and how it's shared among the steps is unknown.", "A random 162 steps were searched again on PET-MAD alone, about three times as hard and from another seed. In rev-vdW-DF2 its top was over 0.1 eV lower (about 14% of a typical barrier) in 24, and that much higher in 11. Only 10 of the lower ones were converged saddles that lead to the products, and those were at most 0.5 eV lower.", "As a test of the program alone, VASP made r²SCAN+rVV10 single points on the same structures for 1099 steps of smaller fragments without spin. Its barriers differed from our DFT code's by a mean 0.004 eV (0.6% of their mean size), and by at most 0.03."], "outcome": "On the lowest proposed path DFT couldn't converge this step's saddle, so the barrier is only an estimate, which may be too high or too low. The top is no stationary point: DFT relaxed it with its reacting coordinates held where PET-MAD's path was highest, and with springs on any other bond within the adsorbate that was about to part. Its distances from the slab were held too, as a first relaxation slid away from that point or was otherwise unsound. ", "reaction_energy_eV": {"rev-vdW-DF2": -2.94, "r²SCAN+rVV10": -3.43, "optB88-vdW": -2.81, "RPBE": -2.04, "range": "1.39 eV, 50% of their mean size (0.62 eV without RPBE)", "signs": "agree"}, "in_rev-vdW-DF2": {"apart": {"Ir(EtCp)(cod)*": "C to 1 Ir (×3)", "O*": "O to 2 Ir", "Ir(EtCp)*": "Ir to 4 Ir", "cyclo[CH(O)CH2CH2CHCHCH2CH2CH]*": "O to 2 Ir; C to 1 Ir (×2); C to 2 Ir; H to 1 Ir"}, "at_the_top": {"bonds_to_the_slab_Å": {"C18–Ir(s)": [2.2], "O38–Ir(s)": [1.92, 1.93]}, "own_bonds_Å": {"C2–C6": 1.53, "Ir1–C9": 2.25, "C6–C9": 1.5, "Ir1–C10": 2.22, "C9–C10": 1.44, "Ir1–C12": 2.29, "C10–C12": 1.45, "Ir1–C14": 2.28, "C12–C14": 1.41, "Ir1–C16": 2.19, "C9–C16": 1.44, "C14–C16": 1.45, "Ir1–C18": 2.37, "Ir1–H19": 1.93, "C18–H19": 1.21, "Ir1–C20": 2.15, "C18–C20": 1.47, "C20–C22": 1.5, "C22–C25": 1.52, "Ir1–C28": 2.26, "C25–C28": 1.54, "Ir1–C30": 2.24, "C28–C30": 1.42, "C30–C32": 1.53, "C18–C35": 1.52, "C32–C35": 1.54}, "bader_charge_e": -0.27, "bader_charges_e": {"Ir1": 0.55, "C2": 0.03, "C6": 0.07, "C9": -0.05, "C10": -0.13, "C12": -0.07, "C14": -0.08, "C16": -0.11, "C18": -0.18, "C20": -0.08, "C22": 0.07, "C25": 0.05, "C28": -0.08, "C30": -0.09, "C32": 0.04, "C35": 0.03, "O38": -0.77}, "work_function_eV": {"clean": 5.81, "with_it": 4.17}, "d_band_centre_of_the_bonded_atoms_when_clean_eV": -2.03, "largest_move_of_a_slab_atom_Å": 0.17, "wavenumbers_cm-1": "21 29 30 45 63 79 86 113 123 146 168 193 204 207 217 240 261 266 278 312 328 349 359 379 425 440 451 494 501 529 549 565 585 622 672 675 695 765 774 804 810 811 821 836 840 855 870 879 892 902 933 955 957 970 974 991 1012 1022 1044 1044 1056 1060 1083 1122 1133 1167 1182 1185 1190 1202 1214 1248 1250 1282 1293 1297 1308 1321 1331 1333 1340 1352 1358 1370 1383 1408 1420 1423 1435 1445 1451 1457 1459 2017 2487 2897 2916 2918 2945 2947 2948 2952 2961 2971 2985 3007 3009 3025 3042 3042 3062 3112 3132 3148", "structure_Å": "Ir1 0.00 0.00 3.92; C2 2.17 -2.83 5.45; H3 3.00 -3.54 5.39; H4 1.76 -2.88 6.47; H5 2.58 -1.82 5.30; C6 1.12 -3.14 4.40; H7 1.57 -3.16 3.39; H8 0.72 -4.16 4.56; C9 -0.05 -2.20 4.37; C10 -0.84 -1.93 3.20; H11 -0.66 -2.38 2.22; C12 -1.97 -1.11 3.56; H13 -2.75 -0.76 2.88; C14 -1.87 -0.82 4.94; H15 -2.54 -0.20 5.52; C16 -0.65 -1.44 5.44; H17 -0.30 -1.40 6.46; C18 1.01 1.34 2.24; H19 -0.14 0.95 2.25; C20 1.87 0.37 2.92; H21 2.10 -0.53 2.34; C22 2.99 0.80 3.82; H23 3.73 1.40 3.26; H24 3.54 -0.11 4.12; C25 2.52 1.55 5.06; H26 2.58 2.64 4.92; H27 3.19 1.33 5.90; C28 1.09 1.20 5.49; H29 0.98 0.68 6.44; C30 -0.03 1.95 5.02; H31 -0.93 2.00 5.64; C32 0.09 3.05 3.96; H33 -0.92 3.23 3.56; H34 0.40 4.00 4.44; C35 1.04 2.76 2.78; H36 2.08 3.04 2.97; H37 0.69 3.49 1.98; O38 4.04 -0.04 1.34; Ir(s) 1.15 1.31 0.05; Ir(s) 3.88 -1.49 0.10; Ir(s) 3.89 1.44 0.12"}}, "notes": ["Ir(EtCp)(cod)* is taken as it lands from the gas, with no full bond from its Ir to the slab. A form with one may be much lower, and may be the one in which it lands on another face.", "Whatever has over nine atoms other than H is in a wider cell than the rest. Each energy is taken against its own cell's clean slab."], "run_times": ["a search for a fragment's poses with the learned potential PET-MAD (162 atoms): 2,033 s on 16 vCPUs (AMD EPYC).", "a search for a step's saddles with the learned potential PET-MAD (163 atoms): 10,194 s on 16 vCPUs (AMD EPYC).", "rev-vdW-DF2 search for a saddle and its ends in our DFT code, with the learned potential PET-MAD choosing the steps (163 atoms): 23,535 s on 16 vCPUs (Intel Xeon).", "rev-vdW-DF2 relaxation of a slab in our DFT code (125 atoms): 186 s on 16 vCPUs (Intel Xeon).", "a run of our DFT code that needed more memory, 2 runs (125 to 163 atoms): 281 to 365 s each on 16 vCPUs (Intel Xeon).", "rev-vdW-DF2 single point on a slab in our DFT code, with a search for lower electronic states, 2 runs (125 to 163 atoms): 562 to 1,316 s each on 32 vCPUs (AMD EPYC, Intel Xeon).", "r²SCAN+rVV10 single point on a slab in our DFT code, with a search for lower electronic states, 2 runs (125 to 163 atoms): 524 to 1,277 s each on 16 vCPUs (AMD EPYC, Intel Xeon).", "optB88-vdW single point on a slab in our DFT code, with a search for lower electronic states, 2 runs (125 to 163 atoms): 178 to 318 s each on 16 vCPUs (AMD EPYC, Intel Xeon).", "RPBE single point on a slab in our DFT code, with a search for lower electronic states, 2 runs (125 to 163 atoms): 165 to 180 s each on 16 vCPUs (AMD EPYC).", "rev-vdW-DF2 single point on a slab in our DFT code, with a search for lower electronic states (125 atoms): 92 s on 16 vCPUs (AMD EPYC).", "searches for saddles and their ends with a learned potential, and not DFT (163 atoms): 37 s on one shared H100.", "rev-vdW-DF2 relaxation of a held top in our DFT code, with the learned potential PET-MAD choosing the steps (163 atoms): 1,288 s on 16 vCPUs (Intel Xeon).", "rev-vdW-DF2 force constants of an adsorbate by finite differences in our DFT code, 7 runs (163 atoms): 1,596 to 4,295 s each on 16 vCPUs (AMD EPYC, Intel Xeon)."]}